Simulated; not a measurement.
{"formula": "Cu2ZrSe3", "space_group": "C2/m", "property": "Seebeck coefficient against doping and temperature", "of": {"carriers": "electrons"}, "method": {"name": "Boltzmann equation at a constant relaxation time, on HSE06's bands with spin–orbit coupling, as our own script fitted them to its levels and r²SCAN's", "program": "The DFT code and BoltzTraP2 26.3.1", "known_error": "In our tests on 16 doped crystals with gaps under 1 eV in r²SCAN, it missed 66 measured coefficients by 20 μV/K in the median, and nine in ten by under 70."}, "notes": ["BoltzTraP2 interpolated the bands from 275 k-points that symmetry leaves distinct, and misses further points near the edges by about 3 meV.", "Each mass is that of one parabolic band with as many electrons and the same conductivity or Seebeck coefficient. Those are of the electrons alone, and count the undoped crystal's own among them.", "The values without an axis are for grains of all orientations side by side. In so low a symmetry the axes are the conductivity's principal ones, which are found anew at each doping and temperature.", "While one sign of carrier conducts, the coefficient depends on how the relaxation time changes with energy, and not on its length. The second set of values has scattering in proportion to the density of states, which in doped crystals missed measurements by more, nearly always falling short, and sometimes had the wrong sign.", "Doping only moves the Fermi level in the static crystal's bands, which is crude at 10²¹ per cm³. Phonon drag and polarons are left out, and whether the crystal can be so doped or so heated isn't calculated.", "The remaining notes are on the crystal's structure and ground state.", "r²SCAN puts Cu's and Ag's filled d levels too high, so such a compound's gap is typically 0.6 to 1.1 eV too narrow, and can close."], "caution": "Some of these results are doubtful; see the notes after them.", "structure": {"cell": {"a": 19.284, "b": 3.878, "c": 6.869, "beta": 97.23}, "sites": [["Cu", "4i", 0.0459, 0, 0.1596], ["Cu", "4i", 0.2899, 0, 0.5619], ["Zr", "4i", 0.3527, 0, 0.9558], ["Se", "4i", 0.0826, 0, 0.8311], ["Se", "4i", 0.2459, 0, 0.2188], ["Se", "4i", 0.4153, 0, 0.6468]], "relaxed_in": "r²SCAN", "starting_structure": "a calculated one, made by putting other elements into a structure from the Materials Project or the Crystallography Open Database and relaxing it with the learned potential PET-OMat"}, "values": {"net_doping_per_cm3": [1e+18, 1e+19, 1e+20, 1e+21], "seebeck_coefficient_microvolt_per_K": {"300 K": [-494, -298, -126, -16], "600 K": [-588, -391, -202, -40], "900 K": [-586, -437, -243, -67]}, "seebeck_coefficient_with_scattering_by_density_of_states_microvolt_per_K": {"300 K": [-442, -248, -83, -20], "600 K": [-532, -335, -152, -32], "900 K": [-532, -387, -198, -43]}, "seebeck_coefficient_by_axis_microvolt_per_K": {"best conducting": {"300 K": [-495, -300, -129, -24], "600 K": [-594, -397, -209, -48], "900 K": [-604, -445, -251, -71]}, "second": {"300 K": [-493, -297, -124, 24], "600 K": [-579, -381, -190, -2], "900 K": [-560, -418, -222, -42]}, "third": {"300 K": [-484, -288, -110, -1], "600 K": [-560, -362, -170, -20], "900 K": [-481, -405, -212, -75]}}, "conductivity_over_relaxation_time_1e18_per_ohm_m_s": {"300 K": [0.039, 0.39, 3.8, 30], "600 K": [0.038, 0.38, 3.7, 29], "900 K": [0.038, 0.35, 3.5, 27]}, "conductivity_over_relaxation_time_by_axis_1e18_per_ohm_m_s": {"best conducting": {"300 K": [0.079, 0.79, 7.9, 74], "600 K": [0.079, 0.79, 7.9, 70], "900 K": [0.082, 0.77, 7.6, 66]}, "second": {"300 K": [0.027, 0.27, 2.7, 13], "600 K": [0.025, 0.25, 2.5, 12], "900 K": [0.024, 0.22, 2.1, 12]}, "third": {"300 K": [0.011, 0.1, 0.98, 3.7], "600 K": [0.0088, 0.088, 0.8, 3.5], "900 K": [0.0081, 0.071, 0.66, 3.6]}}, "undoped_seebeck_coefficient_microvolt_per_K": {"600 K": -17, "900 K": -58}, "undoped_seebeck_coefficient_with_scattering_by_density_of_states_microvolt_per_K": {"600 K": 191, "900 K": -20}, "undoped_seebeck_coefficient_by_axis_microvolt_per_K": {"best conducting": {"600 K": -101, "900 K": -156}, "second": {"600 K": 12, "900 K": 49}, "third": {"600 K": 364, "900 K": 282}}, "undoped_conductivity_over_relaxation_time_1e18_per_ohm_m_s": {"600 K": 0.00026, "900 K": 0.013}, "undoped_conductivity_over_relaxation_time_by_axis_1e18_per_ohm_m_s": {"best conducting": {"600 K": 0.0005, "900 K": 0.025}, "second": {"600 K": 0.00017, "900 K": 0.0088}, "third": {"600 K": 9.8e-05, "900 K": 0.0046}}, "undoped_carriers_of_each_sign_per_cm3": {"600 K": 3400000000000000.0, "900 K": 2e+17}, "fermi_level_above_the_conduction_band_bottom_eV": {"300 K": [-0.08, -0.02, 0.07, 0.31], "600 K": [-0.22, -0.1, 0.04, 0.31], "900 K": [-0.38, -0.2, -0.01, 0.3]}, "conductivity_mass_in_electron_masses": {"300 K": [0.73, 0.73, 0.73, 0.93], "600 K": [0.75, 0.75, 0.76, 0.99], "900 K": [0.79, 0.8, 0.81, 1.0]}, "seebeck_mass_in_electron_masses": {"300 K": [1.0, 1.0, 1.0, 0.53], "600 K": [1.0, 1.0, 1.1, 0.67], "900 K": [1.0, 1.0, 0.99, 0.77]}, "highest_power_factor_over_relaxation_time_1e10_W_per_m_K2_s": {"300 K": 6.5, "600 K": 17, "900 K": 24}, "doping_at_that_power_factor_per_cm3": {"300 K": 3e+20, "600 K": 2e+20, "900 K": 3e+20}, "seebeck_coefficient_at_that_power_factor_microvolt_per_K": {"300 K": -80, "600 K": -148, "900 K": -168}, "with_a_coefficient_of_at_least_100_microvolt_per_K": {"highest_power_factor_over_relaxation_time_1e10_W_per_m_K2_s": {"300 K": 6.3}, "doping_at_that_power_factor_per_cm3": {"300 K": 2e+20}, "seebeck_coefficient_at_that_power_factor_microvolt_per_K": {"300 K": -100}}, "gap_of_these_bands_eV": 1.01}, "ground_state": {"method": "r²SCAN", "program": "dft", "energy_above_hull_meV_per_atom": 0, "magnetic_order": "none"}, "notes_on_the_results": {"notes": ["The bands are r²SCAN's, corrected by a fit to HSE06's own levels at 51 k-points. Near the edges the fit misses a point that is left out of it by about 14 meV, on average.", "The bands have a gap of 1.01 eV, against a gap of 0.52 eV in r²SCAN with spin–orbit coupling.", "Within 0.3 eV of their bottom, the conduction bands have minima at the zone-boundary point k = (0, 0, 0.5) (one valley). Here k is in the reciprocal axes of the conventional cell. Near the valence band's top the fit misses one of HSE06's own levels by 65 meV. Valleys with a barrier of under 15 meV between them count as one.", "The undoped crystal's own electrons and holes change the coefficient by 10 μV/K or more up to 10¹⁸ per cm³ at 900 K, and the second set's often at heavier doping and lower temperature too. Those values hang on the gap, and on giving electrons and holes the same relaxation time.", "The undoped values hang on the gap, and the coefficient above all on the assumption that electrons and holes have the same relaxation time. At 600 K the two sets disagree even in its sign, so the bands alone don't settle it. At 600 K they hold only for a perfect crystal, since a real one's defects can outnumber so few carriers. At 300 K the gap is too wide for the sums to give them.", "The highest power factor is sought among the dopings of 10¹⁷ to 10²¹ per cm³ that give the coefficient the carriers' own sign, and leave the Fermi level within 0.5 eV of the gap. At 300 K its coefficient is under 100 μV/K in size, so the carriers' own conduction of heat would leave a poor thermoelectric."]}, "run_times": {"this_property": ["r²SCAN+SOC single point with band energies, 7 runs (12 atoms, 100 k-points): from 20 s (bands at 9 k-points) to 44 s (bands at 71 k-points) on 16 vCPUs (AMD EPYC), summing to 3.9 min.", "Gaussian-process model of a hybrid's correction to the bands, 4 runs: 2 s each on 4 vCPUs (AMD EPYC), summing to 8 s.", "HSE06+SOC single point with band energies, 7 runs (12 atoms, 25 k-points, bands at 6 k-points, light settings): 79 s to 2.7 min each on 32 vCPUs, summing to 13 min.", "BoltzTraP2, band interpolation and Boltzmann transport (12 atoms, 10 bands, 275 irreducible k-points): 5 s on 4 vCPUs (AMD EPYC).", "BoltzTraP2, band interpolation and search for valleys (12 atoms, 10 bands, 275 irreducible k-points): 3 s on 4 vCPUs (AMD EPYC).", "Together these used 7.7 vCPU-hours."]}}